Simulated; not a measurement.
{"formula": "SrRh(PO4)2", "space_group": "C2/m", "property": "orbital make-up of the electronic states", "method": {"name": "r²SCAN, with Löwdin's projections of the states", "program": "our DFT code", "known_error": "In our tests on 61 crystals, our DFT code and VASP agreed within 0.05 eV on a centre and 1 point on a share nine times in ten, but another choice of orbitals often changes a share by 10 to 60% of itself, and typically moves a centre by 0.1 eV, or by 0.3 for an early metal's d and 0.7 for a metal's p."}, "notes": ["Our DFT code projects the states on free atoms' orbitals, made orthogonal by Löwdin's method, and our own script averages over energy, so counts and shares are approximate.", "A shell's centre is the mean energy of the middle 80% of its filled states, over all its element's atoms, and its marks are the means around their 10% and 90% points. Its count includes its share of the bonds, so a formally empty shell has one too.", "What a shell has below the lowest energy that is counted, as in the 2s bands of N, O and F, is left out, so its count can be short.", "Energies are from the valence-band top, and states are counted down to −12 eV. A shell may have gaps between its marks, so its centre is a mean and needn't be a level. Weight in a distant band can pull a mark far out, and the centre too.", "The shares of the highest filled and the lowest empty state are means over any states that are degenerate with them. Those within 0.3 eV can differ, since a flatter band nearby can outweigh that state.", "The rest of the states lies in shells that aren't named, such as most elements' outer s, or in no orbital, as between the atoms. Most metals' empty p shells aren't projected on, so their neighbours' counts and shares take in part of that weight.", "The empty d shell of Sr is projected on for the shares, and not for the counts.", "The d shell of Sr is wide enough to take in part of the neighbours' states, so its weight in the filled states can be too high.", "The remaining notes are on the crystal's structure and ground state.", "r²SCAN can choose the wrong magnetic order, or give one to a crystal that really has none."], "caution": "The crystal's structure or ground state is in some doubt; see the notes after the results.", "structure": {"cell": {"a": 7.87, "b": 5.214, "c": 7.436, "beta": 94.79}, "sites": [["Sr", "2a", 0, 0, 0], ["Rh", "2c", 0, 0, 0.5], ["P", "4i", 0.3722, 0, 0.712], ["O", "4i", 0.2444, 0, 0.5418], ["O", "4i", 0.3039, 0, 0.8953], ["O", "8j", 0.0162, 0.2555, 0.3007]], "relaxed_in": "r²SCAN", "starting_structure": "a calculated one from the Alexandria database"}, "values": {"filled_shells": {"Rh 4d": {"electrons_per_atom": 6.9, "centre_eV": -3.2, "lower_mark_eV": -7.6, "upper_mark_eV": -0.4}, "P 3p": {"electrons_per_atom": 1.0, "centre_eV": -5.83, "lower_mark_eV": -7.7, "upper_mark_eV": -2.9}, "O 2p": {"electrons_per_atom": 5.0, "centre_eV": -3.75, "lower_mark_eV": -7.4, "upper_mark_eV": -1.3}}, "shares_within_0.3_eV_of_the_valence_band_top_percent": {"O 2p": 50, "Rh 4d": 47, "Sr 4d": 1, "the rest": 2}, "shares_within_0.3_eV_of_the_conduction_band_bottom_percent": {"Rh 4d": 51, "O 2p": 46, "P 3p": 1, "the rest": 2}, "shares_of_the_highest_filled_state_percent": {"O 2p": 51, "Rh 4d": 47, "Sr 4d": 1, "the rest": 2}, "shares_of_the_lowest_empty_state_percent": {"Rh 4d": 54, "O 2p": 42, "P 3p": 1, "the rest": 2}}, "ground_state": {"method": "r²SCAN", "program": "our DFT code", "energy_above_hull_meV_per_atom": 28, "magnetic_order": "antiferromagnetic"}, "notes_on_the_results": {"notes": ["The remaining notes are on the crystal's structure and ground state.", "Without a U, the gap in r²SCAN of a compound with moments on an open d shell can be several times too narrow.", "The ground state leaves out spin–orbit coupling, which is strong on Rh, and can change or remove the moments, and with them the order and any gap."]}, "run_times": {"this_property": ["Our DFT code, r²SCAN single point with density of states, 2 runs (24 atoms, 144 k-points, 968-point k-mesh for the density of states, spin-polarised): 77 to 80 s each on 16 vCPUs (AMD EPYC).", "Of these, the runs added for the analysis of the shells (methods run: r²SCAN) used 21 vCPU-minutes.", "Of these, the runs added for the analysis of the band edges (methods run: r²SCAN) used 21 vCPU-minutes.", "A calculation may also rest on runs that weren't added for it."]}}